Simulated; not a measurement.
{"formula": "Ti3FeAs2", "space_group": "P-4m2", "property": "electric field gradients and quadrupole couplings", "method": {"name": "r²SCAN", "program": "dft", "known_error": "In our tests on 74 crystals, none a known magnet or with a U, 83 quadrupole couplings lay typically 10% from the measured ones, but small ones can be far off, and in four salts with nearly degenerate d orbitals Fe's Mössbauer splittings were mostly 1.6 to 3 times too large."}, "notes": ["The gradients are for atoms at rest. Vzz is the tensor's principal value of largest size. A coupling is the size of eQVzz/h, for the isotope's tabulated quadrupole moment Q (Stone, IAEA, INDC(NDS)-0833, 2021). A site's number counts its element's sites in the structure's order.", "The remaining notes are on the crystal's structure and ground state.", "r²SCAN puts the magnetic metals Cr, Fe and Co too low in energy beside many of their compounds, so one that has been made can seem unstable, most of all where that element is among its competing phases.", "r²SCAN can give a metal moments that are too large, or that the real one lacks, and can choose the wrong order."], "caution": "Some of these results are doubtful; see the notes after them.", "values": {"sites": {"Ti1": {"Vzz_1e21_V_per_m2": 0.74, "asymmetry": 0.88, "isotope": "49Ti", "quadrupole_coupling_size_MHz": 4.4, "highest_NQR_line_MHz": 0.864}, "Ti2": {"Vzz_1e21_V_per_m2": -4.54, "asymmetry": 0.09, "isotope": "49Ti", "quadrupole_coupling_size_MHz": 27.1, "highest_NQR_line_MHz": 5.8}, "Fe": {"Vzz_1e21_V_per_m2": -3.34, "asymmetry": 0.79}, "As": {"Vzz_1e21_V_per_m2": -3.45, "asymmetry": 0.96, "Vzz_axis": "at right angles to c", "isotope": "75As", "quadrupole_coupling_size_MHz": 26.0, "highest_NQR_line_MHz": 14.8}}}, "structure": {"cell": {"a": 3.638, "c": 6.848}, "sites": [["Ti", "1a", 0, 0, 0], ["Ti", "2g", 0, 0.5, 0.3536], ["Fe", "1b", 0.5, 0.5, 0], ["As", "2g", 0, 0.5, 0.7315]], "relaxed_in": "r²SCAN", "starting_structure": "a calculated one, made by putting other elements into a structure from the Materials Project or the Crystallography Open Database and relaxing it with the learned potential PET-OMat"}, "ground_state": {"method": "r²SCAN", "program": "dft", "energy_above_hull_meV_per_atom": 45, "magnetic_order": "antiferromagnetic"}, "notes_on_the_results": {"notes": ["By Löwdin's projections, As's p orbital along the axis of Vzz holds 1.34 electrons, and the two across it 1.34 each on average. These counts move charge from anions to cations, so they compare only between sites with like neighbours, and to about 0.03 electron. In our tests an imbalance of under 0.2 electron followed the gradient poorly.", "At Ti1, Ti2 and Fe, a coarser mesh of k-points may change the gradient by up to a quarter, or by 0.04 × 10²¹ V/m² where it is small.", "The gradients are those of the magnetic state, whose order, uneven filling of the orbitals or slight distortion can give a site a gradient or an asymmetry that the structure's symmetry forbids. Where it makes a site's atoms differ, the largest is given. Vzz runs from −3.45 to −2.92 at As and from −4.54 to −4.03 at Ti2. An NQR line leaves out the hyperfine field of that order, which would split it.", "Where the asymmetry is near 1, Vzz's sign and axis say little.", "The remaining notes are on the crystal's structure and ground state.", "In its magnetic order, a distortion strains the crystal by up to 1.4%, which is averaged out in the structure that is given."]}, "run_times": {"this_property": ["r²SCAN single point with electric field gradients, 2 runs (12 atoms, spin-polarised): 82 s (500 k-points) and 3.0 min (1,078 k-points) on 16 vCPUs (AMD EPYC).", "r²SCAN single point (12 atoms, 500 k-points, spin-polarised): 98 s on 16 vCPUs (AMD EPYC).", "Together these used 96 vCPU-minutes."]}}